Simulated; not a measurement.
{"formula": "TaS2", "space_group": "P-3m1", "property": "Bader charges", "method": {"name": "r²SCAN+rVV10, with Bader's analysis of the density", "program": "our DFT code", "known_error": "In our tests on over 100 crystals, our DFT code's and VASP's mean charges of an element differed by 0.01 e in the median, and by about 0.3 e at most, in perchlorates, where our DFT code's match a calculation with all the electrons."}, "notes": ["A Bader charge is not an oxidation state: in a salt it's usually smaller, and in an alloy it also counts how the atoms share the space.", "Our own script averages the atoms' charges, and gives any maximum of the density on a bond between two like atoms of a non-metal or metalloid to those atoms.", "Electrons between the atoms, as in an electride, count as an atom's unless the density has a maximum there.", "The values leave out spin–orbit coupling."], "structure": {"cell": {"a": 3.365, "c": 5.953}, "sites": [["Ta", "1a", 0, 0, 0], ["S", "2d", "1/3", "2/3", 0.2553]], "relaxed_in": "r²SCAN+rVV10", "starting_structure": "a calculated one from the Materials Project"}, "values": {"mean_charges_e": {"Ta": 1.96, "S": -0.98}, "mean_basin_volumes_Å3": {"Ta": 12.1, "S": 23.1}}, "ground_state": {"method": "r²SCAN+rVV10", "program": "our DFT code", "energy_above_hull_meV_per_atom": 23, "magnetic_order": "none"}, "notes_on_the_results": {"notes": ["The remaining notes are on the crystal's structure and ground state.", "The crystal lies 23 meV per atom above another structure of this formula, a measured one (COD 9007815) in space group P6_3/mmc."]}, "run_times": {"this_property": ["Our DFT code, r²SCAN+rVV10 single point with Bader charges (3 atoms, 4,400 k-points): 15 s on 4 vCPUs (AMD EPYC)."]}}